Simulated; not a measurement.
{"material": "amorphous Hf₀.₆Tb₀.₄O₁.₈ on monolayer WSe₂", "family": "amorphous insulators on monolayer channels", "design": {"channel": "WSe2", "host": "Hf", "guest": "Tb", "share": 0.4, "nitrogen": 0}, "what": "one periodic stack of amorphous Hf₀.₆Tb₀.₄O₁.₈ and monolayer WSe₂, with two interfaces", "formula": "Hf24Tb16W12H8O76Se24", "method": "A stack is periodic, with one perfect trigonal prismatic sheet of 12 formula units between the two faces of a film of the insulator. The film was melted and quenched alone by the learned potential PET-MAD, with every mass set to 25 u, and four hydrogens on each face, which extra anions balance (two H₂O in an oxide). Restraints kept it within 21 Å, the anions apart, and each hydrogen on an anion near its face. That potential, with D3's dispersion, laid the sheet on the film and set the stack's height. Then r²SCAN+rVV10 relaxed its atoms for up to about eight steps at Γ, and r²SCAN at one other k-point lined up the sheet and the film's middle by the potentials at their atoms. The insulator's edges are medians over 6 cells of the glass alone, which PET-MAD quenched and r²SCAN relaxed. They are from PBE0 with 1/ε∞ of exact exchange, in one snapshot of PET-MAD's zero-point and 300 K vibrations. The sheet is cut from the 2H crystal, as r²SCAN+rVV10 relaxes that. Its edges are the free sheet's in HSE06, each moved as spin–orbit coupling moves r²SCAN's. The code is our DFT code, but for the crystal, the spin–orbit shifts and the glass's ε∞, which are VASP's.", "check_against_measurements": {"summary": "This method failed its check, against 20 barriers for holes by photoemission on MoS₂ and WS₂ of one or more layers. A change of insulator was 1.31 eV off (root mean square), where 0.5 was allowed and predicting no change gives 1.28. The values were 1.0 eV off, and the worst, one each of TiO₂ and ZnO, 2.5 eV. Three changes of channel on silica were 0.95 eV off, against 0.57. Six conduction edges by internal photoemission were from 0.4 eV too low to 1.4 eV too high. These figures are from before hydrogen was tethered to the anions in the melt. The channel's gap, which the barrier for electrons subtracts, is unchecked, as are the density, the permittivity and the bonds.", "properties": {}}, "known_limit": "Where our DFT code holds a lanthanide's 4f shell in the core, it uses pslibrary's PAW files with an added f projector. That projector was set by agreement with VASP, so a repeat in VASP isn't wholly independent.", "caveats": ["The barriers rest on the dipoles of the film's faces, which the potential and the assumed amount of hydrogen set, and the standard errors leave that out. The potential feels no long-range field, and nothing keeps a film unpolarised. So a stack's barriers are for the film's middle, between faces whose own can differ by 2 eV. An insulator that is grown on a sheet may meet it quite differently, and its screening of the sheet's gap isn't included.", "A stack has a gap if r²SCAN gives it over 0.3 eV at its one k-point. The others are averaged in, and the mean is unsound if they are the majority.", "The learned potential treated Tb as Y. DFT has Tb with its 4f shell in the core, so the edges leave out any 4f levels.", "By our own rule, a cell is partly crystallised if its cations' strongest Bragg peak is over half a perfect crystal's. Glassy ones have 0.15 to 0.4 of it, and some lie between.", "The hybrid's gaps of these glasses can miss those of real films by about 2 eV either way. Silica's is 9.9 eV against a measured 8.9 (Afanas'ev and Stesmans, 2000).", "The quick quench leaves defects in some films, such as molecules of water, or silicon with under four anions."], "this_stack": {"electron_barrier_ev": 2.305, "hole_barrier_ev": 1.95, "r2scan_gap_at_one_k_point_ev": 2.268}, "mean_of_all_stacks": {"electron_barrier_ev": 2.242, "hole_barrier_ev": 2.011, "percent_with_a_gap": 100.0}, "partly_crystallised": false, "strongest_bragg_peak_of_the_cations": 0.244, "closest_pair_across_without_hydrogen": {"atoms": "Se–O", "angstrom": 3.04}, "hydrogens_on_no_anion": 0, "oxygens_with_two_or_more_hydrogens": 0, "quench_ps": 14.4, "structure_from_learned_potential": {"lattice_angstrom": [[11.424, 0.0, 0.0], [-5.712, 9.894, 0.0], [0.0, 0.0, 23.643]], "sites_fractional": [["W", 0.1494, 0.6646, 0.0708], ["Se", 0.8138, 0.3275, 0.0012], ["Se", 0.8144, 0.3264, 0.1404], ["W", 0.3162, 0.995, 0.0714], ["Se", 0.9809, 0.6634, 0.0018], ["Se", 0.9825, 0.6617, 0.1423], ["W", 0.1488, 0.1612, 0.071], ["Se", 0.8155, 0.8279, 0.0023], ["Se", 0.8155, 0.8293, 0.1427], ["W", 0.3165, 0.495, 0.0707], ["Se", 0.9817, 0.1601, 0.0005], ["Se", 0.9837, 0.1634, 0.1419], ["W", 0.4826, 0.8288, 0.0717], ["Se", 0.1493, 0.4959, 0.0008], ["Se", 0.1467, 0.4961, 0.1385], ["W", 0.4829, 0.327, 0.0714], ["Se", 0.1486, 0.9939, 0.0012], ["Se", 0.1504, 0.9966, 0.1421], ["W", 0.649, 0.6614, 0.0725], ["Se", 0.3165, 0.328, 0.0007], ["Se", 0.3165, 0.3274, 0.1402], ["W", 0.8158, 0.9956, 0.072], ["Se", 0.4843, 0.6623, 0.0013], ["Se", 0.4803, 0.6608, 0.1422], ["W", 0.6472, 0.1594, 0.0712], ["Se", 0.317, 0.8291, 0.0007], ["Se", 0.3156, 0.8284, 0.142], ["W", 0.8148, 0.4949, 0.0719], ["Se", 0.4823, 0.1609, 0.0005], ["Se", 0.4823, 0.1607, 0.142], ["W", 0.9825, 0.8296, 0.0725], ["Se", 0.6484, 0.4946, 0.0022], ["Se", 0.6484, 0.4936, 0.1424], ["W", 0.9809, 0.3264, 0.0703], ["Se", 0.6495, 0.9939, 0.001], ["Se", 0.6485, 0.9948, 0.1423], ["O", 0.7888, 0.9087, 0.8093], ["Tb", 0.5884, 0.851, 0.7836], ["Hf", 0.0602, 0.3948, 0.5057], ["O", 0.2019, 0.5095, 0.5765], ["O", 0.2444, 0.8494, 0.8538], ["O", 0.3191, 0.3111, 0.5552], ["O", 0.1432, 0.4644, 0.7775], ["O", 0.5945, 0.9185, 0.6949], ["O", 0.8789, 0.9879, 0.6831], ["O", 0.6209, 0.2041, 0.6737], ["Tb", 0.2008, 0.6563, 0.3967], ["O", 0.695, 0.3099, 0.8608], ["Hf", 0.6833, 0.1113, 0.4885], ["O", 0.4467, 0.3482, 0.3864], ["O", 0.0111, 0.5206, 0.6656], ["Hf", 0.3131, 0.4343, 0.6131], ["Tb", 0.1387, 0.1345, 0.5171], ["O", 0.735, 0.8663, 0.5923], ["O", 0.0525, 0.1747, 0.7642], ["Hf", 0.8842, 0.8238, 0.6336], ["Hf", 0.9724, 0.6518, 0.7154], ["Hf", 0.7871, 0.4529, 0.4916], ["O", 0.8496, 0.2964, 0.4791], ["O", 0.9071, 0.2411, 0.654], ["Tb", 0.0001, 0.6144, 0.2958], ["O", 0.8446, 0.3169, 0.7459], ["O", 0.9906, 0.5138, 0.3738], ["Hf", 0.5945, 0.4553, 0.3282], ["O", 0.9747, 0.5132, 0.8872], ["Tb", 0.3727, 0.6346, 0.2913], ["Hf", 0.9406, 0.9633, 0.7583], ["Hf", 0.6088, 0.5208, 0.7128], ["O", 0.0827, 0.2562, 0.4534], ["O", 0.0255, 0.965, 0.451], ["O", 0.8435, 0.6541, 0.4569], ["O", 0.0149, 0.2324, 0.5566], ["Tb", 0.41, 0.5165, 0.4208], ["Tb", 0.1487, 0.6323, 0.8259], ["O", 0.3067, 0.11, 0.453], ["Tb", 0.0415, 0.7575, 0.5087], ["O", 0.4118, 0.7083, 0.3802], ["O", 0.6993, 0.3785, 0.419], ["Tb", 0.2977, 0.9481, 0.7682], ["Hf", 0.1753, 0.9842, 0.3863], ["O", 0.0058, 0.0069, 0.5915], ["Hf", 0.0126, 0.3096, 0.7284], ["O", 0.4056, 0.1703, 0.7612], ["Hf", 0.497, 0.2, 0.4002], ["Hf", 0.3514, 0.9819, 0.5006], ["O", 0.4914, 0.4983, 0.27], ["O", 0.9101, 0.3927, 0.2733], ["O", 0.1083, 0.1084, 0.3545], ["O", 0.2467, 0.7796, 0.5487], ["O", 0.7441, 0.3658, 0.5749], ["O", 0.1402, 0.0074, 0.7653], ["Hf", 0.3938, 0.714, 0.5246], ["Hf", 0.2602, 0.2118, 0.7369], ["O", 0.1845, 0.969, 0.5429], ["O", 0.2482, 0.5558, 0.4713], ["Hf", 0.9425, 0.0704, 0.4105], ["Hf", 0.5381, 0.0184, 0.637], ["O", 0.9514, 0.6155, 0.7974], ["Tb", 0.1146, 0.2891, 0.3189], ["O", 0.5241, 0.0106, 0.8036], ["Tb", 0.2154, 0.6847, 0.6369], ["O", 0.0289, 0.8023, 0.3514], ["O", 0.4778, 0.4108, 0.6513], ["Hf", 0.7945, 0.504, 0.8499], ["Hf", 0.8122, 0.3591, 0.6522], ["Tb", 0.8068, 0.3071, 0.3607], ["O", 0.2528, 0.146, 0.6596], ["O", 0.4607, 0.8242, 0.6004], ["O", 0.2091, 0.8424, 0.441], ["O", 0.6304, 0.1014, 0.4021], ["O", 0.4211, 0.0721, 0.5845], ["O", 0.6874, 0.6659, 0.6478], ["O", 0.8962, 0.7808, 0.7212], ["O", 0.2581, 0.4661, 0.3569], ["O", 0.667, 0.4604, 0.7823], ["Tb", 0.6285, 0.2433, 0.7763], ["Tb", 0.6799, 0.6772, 0.5291], ["O", 0.0685, 0.7996, 0.6459], ["O", 0.5361, 0.1699, 0.4895], ["O", 0.5601, 0.6696, 0.7342], ["O", 0.4825, 0.9072, 0.4867], ["O", 0.9956, 0.5431, 0.5062], ["O", 0.5705, 0.8372, 0.297], ["Hf", 0.338, 0.54, 0.7506], ["O", 0.4745, 0.6122, 0.5774], ["O", 0.3787, 0.6885, 0.8063], ["O", 0.6191, 0.4682, 0.5177], ["O", 0.2311, 0.4177, 0.2474], ["O", 0.4002, 0.4088, 0.7625], ["Tb", 0.517, 0.3066, 0.5773], ["O", 0.7779, 0.0126, 0.4628], ["O", 0.172, 0.7272, 0.739], ["O", 0.7785, 0.5061, 0.6845], ["Hf", 0.5655, 0.7509, 0.6478], ["O", 0.3562, 0.6183, 0.6725], ["O", 0.3445, 0.9306, 0.6747], ["O", 0.8078, 0.8867, 0.3732], ["O", 0.7945, 0.5924, 0.3155], ["Hf", 0.8323, 0.7259, 0.3803], ["O", 0.6087, 0.2888, 0.3227], ["O", 0.3548, 0.0502, 0.3538], ["O", 0.7584, 0.6334, 0.8915], ["O", 0.912, 0.1876, 0.3546], ["O", 0.2116, 0.6799, 0.3019], ["O", 0.539, 0.7081, 0.4749], ["O", 0.6967, 0.0837, 0.5775], ["O", 0.6202, 0.6121, 0.3806], ["O", 0.2041, 0.3569, 0.6877], ["Hf", 0.2296, 0.9831, 0.6252], ["Hf", 0.8739, 0.0812, 0.6053], ["Tb", 0.6063, 0.8785, 0.3931], ["O", 0.8752, 0.7213, 0.5645], ["H", 0.4124, 0.4319, 0.2496], ["H", 0.8618, 0.3502, 0.239], ["H", 0.1932, 0.409, 0.2104], ["H", 0.6446, 0.8807, 0.2709], ["H", 0.2173, 0.8812, 0.8862], ["H", 0.9547, 0.4382, 0.9117], ["H", 0.5097, 0.0143, 0.8437], ["H", 0.7727, 0.7173, 0.8758]]}, "structure_after_r2scan": {"lattice_angstrom": [[11.424, 0.0, 0.0], [-5.712, 9.894, 0.0], [0.0, 0.0, 23.643]], "sites_fractional": [["W", 0.098, 0.6222, 0.0703], ["Se", 0.7639, 0.2873, 0.9992], ["Se", 0.7629, 0.2855, 0.1403], ["W", 0.2648, 0.9539, 0.0702], ["Se", 0.9314, 0.6225, 0.0007], ["Se", 0.9315, 0.6209, 0.1419], ["W", 0.0979, 0.1207, 0.0703], ["Se", 0.7644, 0.788, 0.0006], ["Se", 0.7638, 0.7874, 0.1421], ["W", 0.2656, 0.4535, 0.0705], ["Se", 0.9306, 0.1194, 0.9995], ["Se", 0.9318, 0.1213, 0.1414], ["W", 0.4312, 0.7872, 0.0703], ["Se", 0.0989, 0.4541, 0.0003], ["Se", 0.0955, 0.4536, 0.1388], ["W", 0.4315, 0.2864, 0.0702], ["Se", 0.0968, 0.9531, 0.9999], ["Se", 0.0988, 0.9548, 0.1412], ["W", 0.5984, 0.6206, 0.0709], ["Se", 0.2649, 0.287, 0.9995], ["Se", 0.2654, 0.2862, 0.1407], ["W", 0.7645, 0.9541, 0.071], ["Se", 0.4321, 0.6204, 0.9998], ["Se", 0.4313, 0.6212, 0.1412], ["W", 0.5968, 0.12, 0.0699], ["Se", 0.2645, 0.7868, 0.9994], ["Se", 0.265, 0.7879, 0.1412], ["W", 0.7647, 0.454, 0.0705], ["Se", 0.4308, 0.1202, 0.999], ["Se", 0.4311, 0.12, 0.1411], ["W", 0.9305, 0.7876, 0.0713], ["Se", 0.598, 0.4538, 0.9999], ["Se", 0.5981, 0.4529, 0.1412], ["W", 0.9295, 0.2855, 0.0699], ["Se", 0.5981, 0.9534, 0.9996], ["Se", 0.5971, 0.9543, 0.1411], ["O", 0.8077, 0.9228, 0.8099], ["Tb", 0.6055, 0.8666, 0.7845], ["Hf", 0.076, 0.4061, 0.5053], ["O", 0.2132, 0.5183, 0.578], ["O", 0.2577, 0.8643, 0.8544], ["O", 0.3372, 0.3252, 0.5557], ["O", 0.1603, 0.4782, 0.778], ["O", 0.6115, 0.9326, 0.695], ["O", 0.8953, 0.9998, 0.6832], ["O", 0.6361, 0.218, 0.6718], ["Tb", 0.2119, 0.6656, 0.3982], ["O", 0.7133, 0.3186, 0.8603], ["Hf", 0.7, 0.1246, 0.4887], ["O", 0.46, 0.3596, 0.3868], ["O", 0.0277, 0.5288, 0.6681], ["Hf", 0.3301, 0.4489, 0.6131], ["Tb", 0.1546, 0.1474, 0.5176], ["O", 0.7499, 0.8772, 0.5929], ["O", 0.0673, 0.1896, 0.7628], ["Hf", 0.9008, 0.8353, 0.6343], ["Hf", 0.9875, 0.6622, 0.7166], ["Hf", 0.8028, 0.4652, 0.4902], ["O", 0.8652, 0.3095, 0.4785], ["O", 0.923, 0.2529, 0.6532], ["Tb", 0.0119, 0.6241, 0.2952], ["O", 0.8596, 0.3275, 0.7455], ["O", 0.0022, 0.5196, 0.3719], ["Hf", 0.6079, 0.467, 0.3286], ["O", 0.988, 0.5176, 0.8875], ["Tb", 0.3881, 0.648, 0.2936], ["Hf", 0.9584, 0.9786, 0.7584], ["Hf", 0.6251, 0.5343, 0.7136], ["O", 0.101, 0.2701, 0.4525], ["O", 0.0408, 0.9748, 0.4517], ["O", 0.8567, 0.6663, 0.4574], ["O", 0.0283, 0.2421, 0.5557], ["Tb", 0.4263, 0.5284, 0.4233], ["Tb", 0.1646, 0.6455, 0.8269], ["O", 0.323, 0.1216, 0.4528], ["Tb", 0.0568, 0.7719, 0.508], ["O", 0.4246, 0.7212, 0.3823], ["O", 0.7135, 0.3913, 0.4179], ["Tb", 0.3133, 0.9619, 0.768], ["Hf", 0.1914, 0.9933, 0.3869], ["O", 0.0195, 0.0169, 0.5911], ["Hf", 0.0305, 0.3264, 0.7273], ["O", 0.4231, 0.186, 0.7579], ["Hf", 0.5104, 0.2117, 0.4002], ["Hf", 0.3686, 0.9953, 0.5009], ["O", 0.5012, 0.51, 0.2715], ["O", 0.9079, 0.4032, 0.2696], ["O", 0.1238, 0.1159, 0.3548], ["O", 0.2641, 0.7932, 0.5485], ["O", 0.7647, 0.3808, 0.5741], ["O", 0.1585, 0.0251, 0.7669], ["Hf", 0.412, 0.7299, 0.5246], ["Hf", 0.2769, 0.2271, 0.7359], ["O", 0.2018, 0.9822, 0.5431], ["O", 0.2662, 0.5682, 0.4734], ["Hf", 0.9579, 0.0798, 0.4102], ["Hf", 0.5538, 0.03, 0.6366], ["O", 0.9654, 0.6272, 0.7986], ["Tb", 0.1361, 0.301, 0.3213], ["O", 0.5377, 0.025, 0.8035], ["Tb", 0.2314, 0.6972, 0.6374], ["O", 0.0433, 0.8098, 0.3528], ["O", 0.4921, 0.4235, 0.6533], ["Hf", 0.8084, 0.5117, 0.8506], ["Hf", 0.829, 0.3709, 0.6515], ["Tb", 0.8187, 0.3148, 0.3587], ["O", 0.2655, 0.1552, 0.659], ["O", 0.4768, 0.8362, 0.6009], ["O", 0.2272, 0.856, 0.441], ["O", 0.6446, 0.1135, 0.4024], ["O", 0.4372, 0.0826, 0.5846], ["O", 0.7041, 0.6781, 0.6488], ["O", 0.9156, 0.7948, 0.7221], ["O", 0.2736, 0.4815, 0.3598], ["O", 0.6826, 0.4725, 0.7833], ["Tb", 0.6437, 0.2551, 0.7745], ["Tb", 0.697, 0.69, 0.5286], ["O", 0.085, 0.8099, 0.6463], ["O", 0.5535, 0.1845, 0.4904], ["O", 0.5764, 0.6836, 0.7345], ["O", 0.5008, 0.9222, 0.4873], ["O", 0.0144, 0.5575, 0.5023], ["O", 0.5892, 0.8465, 0.2979], ["Hf", 0.3548, 0.5543, 0.7514], ["O", 0.4911, 0.6253, 0.5772], ["O", 0.395, 0.7025, 0.8072], ["O", 0.6345, 0.4793, 0.5179], ["O", 0.2404, 0.4358, 0.2474], ["O", 0.4158, 0.4228, 0.7643], ["Tb", 0.5341, 0.3176, 0.5788], ["O", 0.7964, 0.0276, 0.4633], ["O", 0.1864, 0.7383, 0.7394], ["O", 0.7943, 0.5168, 0.6853], ["Hf", 0.5822, 0.7638, 0.6483], ["O", 0.3731, 0.6303, 0.6726], ["O", 0.3602, 0.941, 0.6746], ["O", 0.8235, 0.8987, 0.373], ["O", 0.8071, 0.6053, 0.3152], ["Hf", 0.8456, 0.7367, 0.3803], ["O", 0.6199, 0.3002, 0.3223], ["O", 0.3697, 0.0628, 0.3529], ["O", 0.7628, 0.6275, 0.898], ["O", 0.9306, 0.1991, 0.3541], ["O", 0.225, 0.691, 0.3033], ["O", 0.5572, 0.7256, 0.4748], ["O", 0.7114, 0.095, 0.5773], ["O", 0.6351, 0.6232, 0.3823], ["O", 0.2227, 0.3708, 0.6879], ["Hf", 0.2455, 0.9936, 0.6251], ["Hf", 0.8889, 0.0919, 0.6051], ["Tb", 0.6214, 0.8918, 0.3943], ["O", 0.8919, 0.7329, 0.5659], ["H", 0.4263, 0.4471, 0.2483], ["H", 0.8456, 0.3591, 0.2389], ["H", 0.1852, 0.4384, 0.2172], ["H", 0.6682, 0.8844, 0.2743], ["H", 0.2229, 0.8961, 0.884], ["H", 0.9631, 0.4301, 0.9028], ["H", 0.5275, 0.0307, 0.8439], ["H", 0.7743, 0.7121, 0.8843]]}, "definitions": "The barrier for holes is the channel's valence edge less the insulator's, and that for electrons is the insulator's conduction edge less the channel's. By our own rule, the glass's valence edge passes over one filled level for every 20 anions, which in oxides usually puts it 0.2 to 0.7 eV under the highest, and with nitrogen can put it further. Its conduction edge passes over up to as many empty levels that are spread over fewer than ten atoms.", "run_times": ["r²SCAN and HSE06 on the channel in our DFT code, 2 runs (3 to 12 atoms): 24 to 45 s each on 16 vCPUs (AMD EPYC, Intel Xeon).", "melt, quench and vibrations of the glass with PET-MAD, 6 runs (98 atoms): 1,477 to 5,778 s each on 4 vCPUs (AMD EPYC).", "r²SCAN relaxation of the glass in our DFT code, 6 runs (98 atoms): 142 to 826 s each on 16 vCPUs (AMD EPYC, Intel Xeon).", "levels of the glass in our DFT code, once with HSE06 and twice with dielectric-dependent PBE0, 6 runs (98 atoms): 425 to 675 s each on 16 vCPUs (AMD EPYC).", "melt and quench of the film with PET-MAD, 16 runs (124 atoms): 1,790 to 3,581 s each on 4 vCPUs (AMD EPYC).", "relaxation of the sheet on the film with PET-MAD and D3, 16 runs (160 atoms): 363 to 1,003 s each on 4 vCPUs (AMD EPYC).", "r²SCAN+rVV10 relaxation of the stack in our DFT code, 16 runs (160 atoms): 100 to 178 s each on 16 vCPUs (AMD EPYC, Intel Xeon)."]}